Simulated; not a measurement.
{"formula": "Ca8In2Bi", "space_group": "C2/m", "property": "Bader charges", "method": {"name": "r²SCAN, with Bader's analysis of an all-electron density by linearised augmented plane waves (LAPW), on the structure that was relaxed by PAW", "program": "The DFT code, after a first analysis in the DFT code", "known_error": "LAPW is used since a first analysis by PAW showed a very flat density between the atoms. There a small change of the density can create, remove or multiply the electrons outside the atoms, and the DFT code warns that even a small error or strain can change an atom's charge by over 1 e. We give no figure for LAPW's own error, and these values are for one functional, one volume and one k-mesh, and for its default basis. A larger basis can still change or remove a faint maximum."}, "notes": ["Sites are numbered by element in the order of the structure's list, and are given only where an element's atoms differ by 0.05 e or more.", "A range is over the atoms of one site, which the magnetic order or its distortion makes unlike.", "A Bader charge is not an oxidation state: in a salt it's usually smaller, and in an alloy it also counts how the atoms share the space.", "Our own script averages the atoms' charges, and gives any maximum of the density on a bond between two like atoms of a non-metal or metalloid to those atoms.", "Electrons between the atoms, as in an electride, count as an atom's unless the density has a maximum there.", "The values leave out spin–orbit coupling."], "caution": "The crystal's structure or ground state is in some doubt; see the notes after the results.", "values": {"mean_charges_e": {"Ca": 1.14, "In": -3.22, "Bi": -2.64}, "charges_of_unlike_sites_e": {"Ca1": {"from": 0.83, "to": 1.01}, "Ca2": 1.24, "Ca3": 1.17, "Ca4": 1.21}, "mean_basin_volumes_Å3": {"Ca": 20.5, "In": 70.7, "Bi": 68.6}}, "structure": {"cell": {"a": 19.284, "b": 5.402, "c": 7.65, "beta": 110.23}, "sites": [["Ca", "4i", 0.0974, 0, 0.449], ["Ca", "4i", 0.166, 0, 0.9515], ["Ca", "4i", 0.2953, 0, 0.6979], ["Ca", "4i", 0.4749, 0, 0.2284], ["In", "4i", 0.3198, 0, 0.3044], ["Bi", "2a", 0, 0, 0]], "relaxed_in": "r²SCAN", "starting_structure": "a calculated one from the Alexandria database"}, "ground_state": {"method": "r²SCAN", "program": "dft", "energy_above_hull_meV_per_atom": 59, "magnetic_order": "ferromagnetic", "kind_of_order_is_decided_in_this_method": false}, "notes_on_the_results": {"notes": ["LAPW finds no maxima of the density that belong to no atom, but a small change of the density could create some.", "A run by PAW on the same build, with a cutoff of 700 eV, has no electrons outside the atoms, and the same charges within 0.04 e.", "The LAPW run was spin-polarised, and its cell of 11 atoms ended with an absolute magnetisation of 1.89 μB, for the first analysis's 1.77. Its warning lost_moment compares with the moments that it began with.", "The remaining notes are on the crystal's structure and ground state.", "The magnetic order is undecided, since the lowest states are too close to rank with confidence. DFT often gives a metal weak moments that the real one lacks, so this one's may not be real."]}, "run_times": {"this_property": ["r²SCAN single point with Bader charges (11 atoms, 243 k-points, spin-polarised): 2.8 min on 16 vCPUs (AMD EPYC).", "r²SCAN all-electron LAPW single point with Bader charges (11 atoms, 243 k-points, spin-polarised): 13 min on 16 vCPUs (Intel Xeon).", "r²SCAN single point with Bader charges (11 atoms, 243 k-points, spin-polarised, 700 eV cutoff): 7.0 min on 16 vCPUs (Intel Xeon).", "Together these used 6.0 vCPU-hours."]}}